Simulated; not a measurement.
{"formula": "Ba3Zn2In2Ge4", "space_group": "P-3m1", "property": "orbital make-up of the electronic states", "method": {"name": "r²SCAN, with Löwdin's projections of the states", "program": "our DFT code", "known_error": "In our tests on 61 crystals, our DFT code and VASP agreed within 0.05 eV on a centre and 1 point on a share nine times in ten, but another choice of orbitals often changes a share by 10 to 60% of itself, and typically moves a centre by 0.1 eV, or by 0.3 for an early metal's d and 0.7 for a metal's p."}, "notes": ["Our DFT code projects the states on free atoms' orbitals, made orthogonal by Löwdin's method, and our own script averages over energy, so counts and shares are approximate.", "A shell's centre is the mean energy of the middle 80% of its filled states, over all its element's atoms, and its marks are the means around their 10% and 90% points. Its count includes its share of the bonds, so a formally empty shell has one too.", "In our tests against measurement (in arXiv:1505.05245 and arXiv:2007.11150), r²SCAN put the d states of Zn and Cd 1.6 to 3.2 eV too high.", "Energies are from the Fermi level, and states are counted down to −17 eV. A shell may have gaps between its marks, so its centre is a mean and needn't be a level. Weight in a distant band can pull a mark far out, and the centre too.", "Densities of states are of both spins, and are converged to about 5%, except beside narrow peaks and in dips. Those at the Fermi level are averaged over about 0.1 eV, so beside a steep edge they take in its tail.", "The rest of the states lies in shells that aren't named, such as most elements' outer s, or in no orbital, as between the atoms. Most metals' empty p shells aren't projected on, so their neighbours' counts and shares take in part of that weight.", "The empty d shell of Ba is projected on for the shares, and not for the counts.", "The d shell of Ba is wide enough to take in part of the neighbours' states, so its weight at the Fermi level can be too high.", "These states are calculated without spin–orbit coupling, which would split Ba 5p and In 5p."], "values": {"filled_shells": {"Ba 5p": {"electrons_per_atom": 6.0, "centre_eV": -13.87, "lower_mark_eV": -14.1, "upper_mark_eV": -13.4}, "Zn 3d": {"electrons_per_atom": 10.0, "centre_eV": -7.43, "lower_mark_eV": -7.6, "upper_mark_eV": -7.1}, "In 5s": {"electrons_per_atom": 1.1, "centre_eV": -6.15, "lower_mark_eV": -10.1, "upper_mark_eV": -3.4}, "In 5p": {"electrons_per_atom": 1.9, "centre_eV": -4.15, "lower_mark_eV": -9.6, "upper_mark_eV": -1.3}, "Ge 4s": {"electrons_per_atom": 1.6, "centre_eV": -8.14, "lower_mark_eV": -9.9, "upper_mark_eV": -4.1}, "Ge 4p": {"electrons_per_atom": 3.8, "centre_eV": -2.1, "lower_mark_eV": -5.5, "upper_mark_eV": -0.7}}, "states_at_the_fermi_level_per_eV_per_atom": 0.077, "mean_states_per_eV_per_atom_in_ranges_from_the_fermi_level": {"−1.5 to 0 eV": 0.49, "−0.3 to 0 eV": 0.067, "0 to 0.3 eV": 0.15, "0 to 1.5 eV": 0.39}, "shares_at_the_fermi_level_percent": {"Ba 5d": 48, "Ge 4p": 28, "In 5s": 6, "In 5p": 3, "Ge 4s": 2, "the rest": 14}, "states_at_the_fermi_level_per_eV_per_atom_of_its_element": {"Ba 5d": 0.13, "Zn 3d": 0.002, "In 5s": 0.024, "In 5p": 0.013, "Ge 4s": 0.004, "Ge 4p": 0.058}}, "structure": {"cell": {"a": 4.495, "c": 17.621}, "sites": [["Ba", "1a", 0, 0, 0], ["Ba", "2c", 0, 0, 0.2736], ["Zn", "2d", "1/3", "2/3", 0.1378], ["In", "2d", "1/3", "2/3", 0.5597], ["Ge", "2d", "1/3", "2/3", 0.3938], ["Ge", "2d", "1/3", "2/3", 0.8634]], "relaxed_in": "r²SCAN", "starting_structure": "a calculated one from the Alexandria database"}, "ground_state": {"method": "r²SCAN", "program": "our DFT code", "energy_above_hull_meV_per_atom": 32, "magnetic_order": "none"}, "notes_on_the_results": {"notes": ["Within 1.5 eV of the Fermi level the density of states, per eV and atom and averaged over about 0.1 eV, is highest (0.94) at −0.90 eV. It stays above half of that from −1.98 to −0.63 eV, which reaches beyond those 1.5 eV. Within 1.5 eV of the Fermi level it is lowest (0.054) at −0.05 eV."]}, "run_times": {"this_property": ["Our DFT code, r²SCAN single point with density of states, 2 runs (11 atoms, 243 k-points, 1,156-point k-mesh for the density of states): 24 to 26 s each on 16 vCPUs (AMD EPYC).", "Of these, the runs added for the analysis of the shells (methods run: r²SCAN) used 6.9 vCPU-minutes.", "Of these, the runs added for the analysis of the Fermi level (methods run: r²SCAN) used 6.4 vCPU-minutes.", "A calculation may also rest on runs that weren't added for it."]}}